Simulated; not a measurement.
{"formula": "BiCr(PO4)2", "space_group": "P-3m1", "property": "magnetocrystalline anisotropy and orbital moments", "method": {"name": "r²SCAN with spin–orbit coupling, in the projected form, by second variation", "program": "dft", "known_error": "On insulators with first-row d³ or high-spin d⁵ ions in our tests, it missed the measured anisotropy by up to 0.35 meV per magnetic atom. On eight of those in the DFT code, second variation missed by up to 0.13 meV, which was half of that crystal's measured value, and gave the wrong sign for one with a tiny anisotropy. r²SCAN has no unique form for spins that can tilt. On 60 random magnets with small cells, in the DFT code but with older PAW data and coarser k-meshes, the spin–orbit part in its multicollinear form, which we trust less, differed from the projected form's by a median of 21%, and had the other sign for 6. In the projected form, second variation came within 10% of self-consistent runs for 56 of the 58 of those that had both."}, "notes": ["These values belong to the calculated collinear order, which may well not be the real one, and another order would have others.", "Spin–orbit coupling is added to the collinear state by second variation. In r²SCAN the spin moments within atomic spheres are Cr ±2.39 μB. This calculation leaves out the U, so its moments and gap differ from the ground state's. Without spin–orbit coupling, and on a rough k-mesh, the gap is about 3.1 eV.", "With so heavy an element, second variation can be a third off a self-consistent result.", "The anisotropy is for 0 K, and includes the dipolar energy. We haven't tested the orbital moments against measurements.", "The remaining notes are on the crystal's structure and ground state.", "In our tests on oxides, the gap in r²SCAN with a U missed measured ones by 0.5 eV on average, and was about as often too wide as too narrow.", "With spin–orbit coupling a gap in r²SCAN+U is usually too narrow, so it needn't be nearer the real one than the gap without.", "r²SCAN+U can choose the wrong magnetic order, or give one to a crystal that really has none."], "structure": {"cell": {"a": 5.089, "c": 6.587}, "sites": [["Bi", "1a", 0, 0, 0], ["Cr", "1b", 0, 0, 0.5], ["P", "2d", "1/3", "2/3", 0.2313], ["O", "2d", "1/3", "2/3", 0.0004], ["O", "6i", 0.1679, 0.8321, 0.3053]], "relaxed_in": "r²SCAN+U (U = 1 eV on Cr)", "starting_structure": "a calculated one from the Alexandria database"}, "values": {"anisotropy_constant_MJ_per_m3": -0.067, "anisotropy_energy_meV_per_magnetic_atom": -0.062, "easy_plane_at_right_angles_to": "[−0.04 −0.08 1]", "direction_is_clear_of_the_known_error": false, "orbital_moments_μB": {"spins along [−0.04 −0.08 1]": {"Cr": -0.027}, "spins along a": {"Cr": -0.032}}}, "ground_state": {"method": "r²SCAN+U", "program": "dft", "energy_above_hull_meV_per_atom": 67, "magnetic_order": "antiferromagnetic"}, "notes_on_the_results": {"notes": ["In the calculated order, spins are opposed in 2/3 of the Cr–Cr pairs at 5.09 Å and in all at 6.59 Å. The real crystal's pattern can be another.", "The spins come out lying in the plane at right angles to [−0.04 −0.08 1]. Along [−0.04 −0.08 1] they cost 0.062 meV per magnetic atom more, so K = −0.067 MJ/m³. In our tests on insulators semilocal functionals have missed by as much as this K, so which direction is easiest is in some doubt. The order has less symmetry than the crystal, and this is for the domain whose spins are reversed by the shortest step along [110] and kept by that along a.", "In meV per magnetic atom, the energy along a less that along [−0.04 −0.08 1] is made of −0.060 from spin–orbit coupling in second variation and −0.002 from the dipolar fields between the atoms (without a sample's shape). Half the change in each element's spin–orbit energy is Bi −0.015, Cr −0.055, P +0.000, O +0.000. That splits what two elements cause together equally between them, and would add up to the first part if second order were exact.", "Orbital moments are means over a site's atoms, projected on orthogonalised (Löwdin) atomic orbitals, in second variation, and positive where parallel to the atom's spin.", "The dipolar part is summed over the spin density of the run without spin–orbit coupling. It leaves out each atom's field on itself, taking an atom to be all the points that lie nearest to it. With touching spheres as the atoms, it would be −0.009 meV per magnetic atom, in place of −0.002.", "In its projected form, r²SCAN sees the spin density only along the direction that is being tested, so a tilt of the spins away from that direction has no exchange field.", "The finest k-mesh has 288 points, with a smearing of 0.05 eV. The directions are compared by their free energies at that smearing. The PAW data and the cutoff, of 594 eV, are the defaults of the DFT code."]}, "run_times": {"this_property": ["r²SCAN single point (24 atoms, 36 k-points, spin-polarised): 14 s on 4 vCPUs (Intel Xeon).", "NumPy and SciPy, dipolar sum over the spin density: 10 s on 4 vCPUs (Intel Xeon).", "r²SCAN single point with force-theorem magnetic anisotropy, continued from the converged state, 2 runs (24 atoms, 36 k-points, spin-polarised): 53 s and 2.9 min (288-point k-mesh for the non-self-consistent bands) on 4 vCPUs (Intel Xeon).", "Together these used 17 vCPU-minutes."]}}